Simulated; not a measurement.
{"material": "amorphous Mg₀.₈Sc₀.₂O₀.₉₄N₀.₁ on InAs", "family": "amorphous insulators on silicon, germanium and other cubic channels", "design": {"channel": "InAs", "host": "Mg", "guest": "Sc", "share": 0.2, "nitrogen": 0.1}, "what": "one periodic stack of amorphous Mg₀.₈Sc₀.₂O₀.₉₄N₀.₁ and InAs(001), with two interfaces", "formula": "In48Mg76Sc19As40N11O100", "method": "A stack is periodic, with two abrupt interfaces on InAs(001), and has no native oxide, interlayer, hydrogen or fixed charge. Both of the channel's faces end in In. The insulator has just enough extra anions to take the electrons of the faces' cut bonds. The insulator was melted and quenched between the faces by the learned potential PET-MAD, with every mass set to 25 u, under restraints that keep the channel whole, its back bonds free of anions, the anions apart and the film unpolarised. Then r²SCAN relaxed it for up to about eight steps at one k-point, with the channel's inner planes held, and lined up the two sides by the potentials at their atoms. The insulator's edges are medians over 6 cells of the glass alone, which PET-MAD quenched and r²SCAN relaxed. They are from PBE0 with 1/ε∞ of exact exchange, in one snapshot of PET-MAD's zero-point and 300 K vibrations. The channel's edges are HSE06's at r²SCAN's lattice, with the valence edge raised as spin–orbit coupling raises r²SCAN's. The code is our DFT code, but for the channel's lattice and spin–orbit shift and the glass's ε∞, which are VASP's.", "check_against_measurements": {"summary": "This method failed its check, against internal photoemission from one group on 12 channels and photoemission from seven groups on silicon. Between channels, a change in the insulator's conduction edge over the channel's valence edge was 0.68 eV off (root mean square), where 0.5 was allowed and predicting no change gives 0.70. A change of insulator was 0.69 eV off for electrons, against 0.64, and 0.87 for holes, against 0.92. Without silica, both were about twice as far off as predicting no change. Against internal photoemission, the conduction edges of insulators other than silica lay 0.5 eV too low on silicon, on average, and 0.5 eV too high on germanium. Barriers for holes were 0.7 eV too high on average, and Al₂O₃'s and HfO₂'s on silicon 0.9 to 2.3 eV too high. Nine of the alloy channels weren't compared, SiGe among them. The channel's gap, which the barrier for electrons subtracts, is unchecked, as are the density, the permittivity and the bonds.", "properties": {}}, "caveats": ["The potential feels no long-range field, and it sets where the ions near the interface end up, and so the interface's dipole. Melting eight pairs again in r²SCAN moved their mean barriers by up to 0.7 eV, and the standard errors leave that out.", "A stack has a gap if r²SCAN gives it over 0.3 eV at its one k-point. The others are averaged in, and the mean is unsound if they are the majority.", "By our own rule, a cell is partly crystallised if its cations' strongest Bragg peak is over half a perfect crystal's. Glassy ones have 0.15 to 0.4 of it, and some lie between.", "The hybrid's gaps of these glasses can miss those of real films by about 2 eV either way. Silica's is 9.9 eV against a measured 8.9 (Afanas'ev and Stesmans, 2000)."], "this_stack": {"electron_barrier_ev": 2.52, "hole_barrier_ev": 1.95, "r2scan_gap_at_one_k_point_ev": 1.146}, "mean_of_all_stacks": {"electron_barrier_ev": 2.784, "hole_barrier_ev": 1.686, "percent_with_a_gap": 90.0}, "partly_crystallised": false, "strongest_bragg_peak_of_the_cations": 0.2, "mean_atom_of_the_channel_faces": {"bonds_to_insulator_anions": 2.062, "bonds_to_insulator_cations": 0.75, "bonds_along_the_face": 0.0, "share_with_under_four_bonds": 0.062}, "largest_force_left_ev_angstrom": 0.329, "quench_ps": 14.1, "structure_from_learned_potential": {"lattice_angstrom": [[12.219, 0.0, 0.0], [0.0, 12.219, 0.0], [0.0, 0.0, 34.915]], "sites_fractional": [["In", 0.9779, 0.9481, 0.4354], ["In", 0.238, 0.2804, 0.4432], ["In", 0.0126, 0.5248, 0.4297], ["In", 0.2572, 0.7337, 0.4294], ["In", 0.5232, 0.0477, 0.436], ["In", 0.7463, 0.2499, 0.4402], ["In", 0.5686, 0.5254, 0.4477], ["In", 0.7363, 0.7631, 0.4336], ["As", 0.1208, 0.3775, 0.3914], ["As", 0.3624, 0.1411, 0.3987], ["As", 0.1337, 0.8733, 0.3918], ["As", 0.4013, 0.6122, 0.3967], ["As", 0.6357, 0.3812, 0.3949], ["As", 0.8757, 0.1145, 0.3988], ["As", 0.6207, 0.8983, 0.392], ["As", 0.8663, 0.6348, 0.3919], ["In", 0.9956, 0.242, 0.3508], ["In", 0.2555, 0.0082, 0.35], ["In", 0.0026, 0.7511, 0.3486], ["In", 0.2596, 0.5073, 0.3507], ["In", 0.4998, 0.2555, 0.3517], ["In", 0.7552, 0.0062, 0.3484], ["In", 0.5022, 0.7531, 0.3509], ["In", 0.7517, 0.5013, 0.3482], ["As", 0.125, 0.125, 0.3062], ["As", 0.375, 0.375, 0.3062], ["As", 0.125, 0.625, 0.3062], ["As", 0.375, 0.875, 0.3062], ["As", 0.625, 0.125, 0.3062], ["As", 0.875, 0.375, 0.3062], ["As", 0.625, 0.625, 0.3062], ["As", 0.875, 0.875, 0.3062], ["In", 0.0, 0.0, 0.2625], ["In", 0.25, 0.25, 0.2625], ["In", 0.0, 0.5, 0.2625], ["In", 0.25, 0.75, 0.2625], ["In", 0.5, 0.0, 0.2625], ["In", 0.75, 0.25, 0.2625], ["In", 0.5, 0.5, 0.2625], ["In", 0.75, 0.75, 0.2625], ["As", 0.125, 0.375, 0.2187], ["As", 0.375, 0.125, 0.2187], ["As", 0.125, 0.875, 0.2187], ["As", 0.375, 0.625, 0.2187], ["As", 0.625, 0.375, 0.2187], ["As", 0.875, 0.125, 0.2187], ["As", 0.625, 0.875, 0.2187], ["As", 0.875, 0.625, 0.2187], ["In", 0.0, 0.25, 0.175], ["In", 0.25, 0.0, 0.175], ["In", 0.0, 0.75, 0.175], ["In", 0.25, 0.5, 0.175], ["In", 0.5, 0.25, 0.175], ["In", 0.75, 0.0, 0.175], ["In", 0.5, 0.75, 0.175], ["In", 0.75, 0.5, 0.175], ["As", 0.125, 0.125, 0.1312], ["As", 0.375, 0.375, 0.1312], ["As", 0.125, 0.625, 0.1312], ["As", 0.375, 0.875, 0.1312], ["As", 0.625, 0.125, 0.1312], ["As", 0.875, 0.375, 0.1312], ["As", 0.625, 0.625, 0.1312], ["As", 0.875, 0.875, 0.1312], ["In", 0.0085, 0.9957, 0.0866], ["In", 0.2457, 0.2506, 0.0866], ["In", 0.0049, 0.498, 0.0875], ["In", 0.2559, 0.7421, 0.0857], ["In", 0.498, 0.0032, 0.0864], ["In", 0.7552, 0.2418, 0.0884], ["In", 0.4958, 0.507, 0.087], ["In", 0.7489, 0.7502, 0.0872], ["As", 0.1197, 0.3755, 0.0405], ["As", 0.358, 0.1131, 0.0424], ["As", 0.123, 0.8607, 0.0416], ["As", 0.3929, 0.6401, 0.0361], ["As", 0.6132, 0.3591, 0.0494], ["As", 0.8913, 0.1307, 0.0421], ["As", 0.6416, 0.8906, 0.0415], ["As", 0.8727, 0.6202, 0.0437], ["In", 0.9864, 0.2605, 0.9901], ["In", 0.2629, 0.9578, 0.9947], ["In", 0.9762, 0.752, 0.9973], ["In", 0.2851, 0.4752, 0.0051], ["In", 0.4695, 0.2603, 0.0043], ["In", 0.7866, 0.9988, 0.9967], ["In", 0.5098, 0.8187, 0.9893], ["In", 0.7624, 0.4618, 0.0112], ["O", 0.9328, 0.6483, 0.752], ["O", 0.6081, 0.175, 0.464], ["Mg", 0.8228, 0.5671, 0.8634], ["Mg", 0.9678, 0.8104, 0.7568], ["Sc", 0.5236, 0.5104, 0.581], ["Mg", 0.3923, 0.5986, 0.8858], ["O", 0.1531, 0.984, 0.9477], ["O", 0.9417, 0.1293, 0.7128], ["O", 0.6208, 0.7038, 0.7785], ["Sc", 0.5179, 0.761, 0.5789], ["O", 0.0016, 0.5254, 0.4931], ["O", 0.0575, 0.7447, 0.9463], ["Sc", 0.5291, 0.4984, 0.7127], ["N", 0.6332, 0.9795, 0.5986], ["Sc", 0.4855, 0.3099, 0.5112], ["Mg", 0.5348, 0.8176, 0.4962], ["Mg", 0.0254, 0.8974, 0.9362], ["O", 0.4232, 0.0162, 0.6743], ["O", 0.7771, 0.0215, 0.5183], ["Sc", 0.1356, 0.6534, 0.6506], ["O", 0.681, 0.4779, 0.7397], ["Mg", 0.1429, 0.3802, 0.7921], ["O", 0.3209, 0.7687, 0.7929], ["Mg", 0.908, 0.6684, 0.5007], ["Mg", 0.1648, 0.5051, 0.8611], ["O", 0.7958, 0.5832, 0.5272], ["O", 0.0971, 0.0433, 0.6287], ["Mg", 0.9106, 0.4209, 0.6612], ["N", 0.0646, 0.2341, 0.9368], ["Mg", 0.6619, 0.1708, 0.9226], ["Mg", 0.0195, 0.7711, 0.5798], ["Mg", 0.2555, 0.3995, 0.6772], ["O", 0.086, 0.832, 0.8024], ["Mg", 0.6565, 0.8723, 0.7804], ["Mg", 0.1517, 0.192, 0.6484], ["O", 0.3548, 0.8531, 0.7256], ["O", 0.0022, 0.5685, 0.6693], ["O", 0.7304, 0.0254, 0.8046], ["O", 0.0031, 0.7914, 0.6446], ["O", 0.038, 0.7477, 0.5212], ["O", 0.7503, 0.7692, 0.6615], ["O", 0.9906, 0.1449, 0.5534], ["Mg", 0.9575, 0.0351, 0.5927], ["O", 0.7018, 0.2184, 0.5476], ["O", 0.399, 0.3711, 0.5601], ["Mg", 0.7492, 0.9601, 0.6405], ["Mg", 0.4143, 0.8332, 0.8324], ["O", 0.8021, 0.529, 0.809], ["Mg", 0.5208, 0.6065, 0.808], ["O", 0.9136, 0.3748, 0.5547], ["Mg", 0.2455, 0.2012, 0.7595], ["Mg", 0.6718, 0.1697, 0.6818], ["Mg", 0.813, 0.2965, 0.8573], ["Mg", 0.6177, 0.9903, 0.848], ["Mg", 0.4638, 0.9772, 0.7275], ["Mg", 0.7665, 0.5699, 0.5835], ["O", 0.4857, 0.4888, 0.9102], ["N", 0.504, 0.9504, 0.8046], ["O", 0.8315, 0.0896, 0.6215], ["O", 0.2222, 0.8042, 0.6557], ["Mg", 0.14, 0.6283, 0.4979], ["Sc", 0.1603, 0.8736, 0.5151], ["Sc", 0.8832, 0.67, 0.6468], ["Mg", 0.6546, 0.6414, 0.5174], ["O", 0.131, 0.3461, 0.8564], ["O", 0.1617, 0.0932, 0.8617], ["Mg", 0.0205, 0.5255, 0.7241], ["O", 0.3619, 0.0483, 0.5898], ["O", 0.081, 0.9084, 0.7233], ["Mg", 0.4318, 0.344, 0.9249], ["O", 0.0173, 0.2843, 0.6423], ["O", 0.1041, 0.5341, 0.807], ["Sc", 0.0265, 0.7887, 0.8557], ["Mg", 0.7745, 0.4118, 0.9294], ["Mg", 0.3966, 0.4013, 0.8277], ["Sc", 0.4709, 0.7388, 0.7413], ["Sc", 0.4003, 0.0059, 0.5334], ["Mg", 0.6815, 0.1684, 0.7865], ["Mg", 0.6421, 0.635, 0.6529], ["O", 0.6863, 0.5915, 0.8891], ["Mg", 0.6035, 0.4609, 0.875], ["Sc", 0.0706, 0.0709, 0.7409], ["Mg", 0.6263, 0.1043, 0.5146], ["Mg", 0.7592, 0.6199, 0.7632], ["N", 0.429, 0.3639, 0.7132], ["O", 0.5519, 0.7456, 0.9363], ["N", 0.1661, 0.428, 0.7282], ["O", 0.2563, 0.756, 0.4902], ["O", 0.3144, 0.5379, 0.8405], ["Sc", 0.4127, 0.0773, 0.8013], ["Mg", 0.8981, 0.1842, 0.6603], ["Sc", 0.7322, 0.9128, 0.5593], ["Mg", 0.246, 0.2359, 0.8691], ["Mg", 0.9536, 0.5868, 0.803], ["O", 0.901, 0.8943, 0.5698], ["Mg", 0.9889, 0.5167, 0.5617], ["O", 0.2426, 0.0238, 0.5205], ["Mg", 0.4585, 0.0779, 0.9298], ["Mg", 0.2241, 0.2301, 0.9553], ["Mg", 0.3983, 0.8074, 0.9185], ["O", 0.7816, 0.2984, 0.6669], ["O", 0.9216, 0.6791, 0.8475], ["Mg", 0.1049, 0.0017, 0.819], ["Mg", 0.6788, 0.3902, 0.6331], ["O", 0.5291, 0.2155, 0.9504], ["O", 0.8414, 0.2889, 0.4869], ["N", 0.9682, 0.9414, 0.8817], ["Mg", 0.3433, 0.149, 0.6883], ["O", 0.1381, 0.6243, 0.4421], ["Mg", 0.771, 0.3488, 0.7215], ["O", 0.5034, 0.664, 0.6901], ["O", 0.4287, 0.8339, 0.6217], ["N", 0.5332, 0.4811, 0.6465], ["O", 0.9156, 0.6378, 0.5916], ["O", 0.1457, 0.6681, 0.5957], ["O", 0.7054, 0.8796, 0.874], ["N", 0.4036, 0.9309, 0.9607], ["O", 0.6691, 0.4374, 0.5781], ["Mg", 0.3585, 0.6667, 0.5271], ["O", 0.7535, 0.0563, 0.9425], ["O", 0.6747, 0.3113, 0.8885], ["O", 0.1802, 0.1619, 0.7067], ["O", 0.7324, 0.0169, 0.6927], ["O", 0.3982, 0.2993, 0.8705], ["Mg", 0.6783, 0.1489, 0.5973], ["O", 0.4726, 0.1595, 0.5354], ["Sc", 0.3562, 0.2191, 0.588], ["O", 0.0424, 0.9847, 0.4905], ["Mg", 0.8459, 0.1719, 0.5292], ["O", 0.9092, 0.1694, 0.8555], ["Mg", 0.7141, 0.8553, 0.7059], ["O", 0.9659, 0.0424, 0.7885], ["Sc", 0.2214, 0.6599, 0.8139], ["O", 0.5069, 0.6157, 0.5353], ["O", 0.1262, 0.428, 0.5717], ["O", 0.5761, 0.8672, 0.7303], ["Mg", 0.231, 0.8765, 0.7613], ["O", 0.5191, 0.9764, 0.4906], ["O", 0.1192, 0.5019, 0.9147], ["Mg", 0.408, 0.6003, 0.6472], ["O", 0.5561, 0.4493, 0.8225], ["Mg", 0.3231, 0.4439, 0.7491], ["O", 0.2042, 0.2095, 0.5669], ["O", 0.5307, 0.2013, 0.8046], ["Mg", 0.5858, 0.589, 0.9374], ["Mg", 0.7447, 0.3774, 0.5321], ["Mg", 0.5411, 0.2345, 0.859], ["Mg", 0.8347, 0.0229, 0.7387], ["Mg", 0.8093, 0.9275, 0.9128], ["O", 0.4134, 0.8302, 0.5385], ["O", 0.0783, 0.2375, 0.7731], ["Mg", 0.3639, 0.8637, 0.671], ["Sc", 0.0336, 0.3737, 0.9036], ["Sc", 0.2451, 0.0069, 0.9012], ["O", 0.4011, 0.1251, 0.7448], ["N", 0.3379, 0.3427, 0.9741], ["Mg", 0.1175, 0.1348, 0.5173], ["O", 0.3495, 0.9072, 0.877], ["O", 0.586, 0.2269, 0.6371], ["O", 0.7829, 0.5297, 0.6443], ["Mg", 0.165, 0.6542, 0.9222], ["O", 0.6441, 0.7968, 0.5369], ["O", 0.2522, 0.5445, 0.527], ["O", 0.8778, 0.4217, 0.8862], ["O", 0.4884, 0.7031, 0.8553], ["O", 0.6578, 0.226, 0.7345], ["O", 0.9243, 0.3952, 0.7183], ["Mg", 0.2032, 0.0339, 0.5824], ["N", 0.3118, 0.2592, 0.6442], ["Mg", 0.2392, 0.5419, 0.5874], ["O", 0.3462, 0.3364, 0.4836], ["Mg", 0.9098, 0.9209, 0.513], ["O", 0.6254, 0.6504, 0.5982], ["Mg", 0.6276, 0.7432, 0.8825], ["O", 0.3768, 0.6408, 0.592], ["O", 0.3185, 0.6751, 0.9261], ["O", 0.4326, 0.5696, 0.7589], ["O", 0.2576, 0.5402, 0.649], ["O", 0.7875, 0.284, 0.8012], ["Mg", 0.4809, 0.9906, 0.6223], ["O", 0.6812, 0.4955, 0.9626], ["O", 0.2194, 0.0368, 0.7802], ["O", 0.1577, 0.6894, 0.8649], ["O", 0.3016, 0.3263, 0.7908], ["O", 0.5634, 0.0963, 0.8853], ["O", 0.1241, 0.2852, 0.4927], ["Mg", 0.8675, 0.0128, 0.8354], ["Mg", 0.0537, 0.3, 0.72], ["O", 0.859, 0.3627, 0.9742], ["Mg", 0.976, 0.3647, 0.5013], ["O", 0.1625, 0.8788, 0.5725], ["Sc", 0.0963, 0.9057, 0.6639], ["Mg", 0.2778, 0.7844, 0.5989], ["Mg", 0.4672, 0.3277, 0.6561], ["O", 0.8858, 0.8818, 0.9672], ["N", 0.6098, 0.6867, 0.4637], ["O", 0.6013, 0.4179, 0.4953], ["O", 0.8142, 0.8642, 0.7501], ["O", 0.3119, 0.1461, 0.9183], ["Mg", 0.9414, 0.2058, 0.8004], ["O", 0.8726, 0.8238, 0.4674], ["Mg", 0.5002, 0.2549, 0.7487], ["Mg", 0.036, 0.2905, 0.5819], ["Sc", 0.2384, 0.3791, 0.5301], ["Mg", 0.6962, 0.4207, 0.7936], ["Mg", 0.0177, 0.1139, 0.8926]]}, "structure_after_r2scan": {"lattice_angstrom": [[12.219, 0.0, 0.0], [0.0, 12.219, 0.0], [0.0, 0.0, 34.915]], "sites_fractional": [["In", 0.973, 0.9706, 0.4349], ["In", 0.2309, 0.2724, 0.4445], ["In", 0.0092, 0.5236, 0.4326], ["In", 0.2506, 0.7379, 0.4292], ["In", 0.5234, 0.0374, 0.4343], ["In", 0.7237, 0.2758, 0.4467], ["In", 0.5605, 0.5293, 0.4601], ["In", 0.743, 0.7597, 0.4343], ["As", 0.1186, 0.3771, 0.3928], ["As", 0.3607, 0.1372, 0.3994], ["As", 0.1277, 0.8803, 0.3927], ["As", 0.3992, 0.6149, 0.3991], ["As", 0.6195, 0.3951, 0.3967], ["As", 0.866, 0.1328, 0.4006], ["As", 0.6232, 0.8911, 0.3911], ["As", 0.8667, 0.6302, 0.3919], ["In", 0.9939, 0.2422, 0.3518], ["In", 0.2543, 0.0063, 0.3504], ["In", 0.002, 0.7509, 0.3501], ["In", 0.2589, 0.5076, 0.3528], ["In", 0.4999, 0.2559, 0.3534], ["In", 0.7576, 0.0091, 0.3503], ["In", 0.5002, 0.7507, 0.3516], ["In", 0.7484, 0.4981, 0.3494], ["As", 0.125, 0.125, 0.3062], ["As", 0.375, 0.375, 0.3062], ["As", 0.125, 0.625, 0.3062], ["As", 0.375, 0.875, 0.3062], ["As", 0.625, 0.125, 0.3062], ["As", 0.875, 0.375, 0.3062], ["As", 0.625, 0.625, 0.3062], ["As", 0.875, 0.875, 0.3062], ["In", 0.0, 0.0, 0.2625], ["In", 0.25, 0.25, 0.2625], ["In", 0.0, 0.5, 0.2625], ["In", 0.25, 0.75, 0.2625], ["In", 0.5, 0.0, 0.2625], ["In", 0.75, 0.25, 0.2625], ["In", 0.5, 0.5, 0.2625], ["In", 0.75, 0.75, 0.2625], ["As", 0.125, 0.375, 0.2187], ["As", 0.375, 0.125, 0.2187], ["As", 0.125, 0.875, 0.2187], ["As", 0.375, 0.625, 0.2187], ["As", 0.625, 0.375, 0.2187], ["As", 0.875, 0.125, 0.2187], ["As", 0.625, 0.875, 0.2187], ["As", 0.875, 0.625, 0.2187], ["In", 0.0, 0.25, 0.175], ["In", 0.25, 0.0, 0.175], ["In", 0.0, 0.75, 0.175], ["In", 0.25, 0.5, 0.175], ["In", 0.5, 0.25, 0.175], ["In", 0.75, 0.0, 0.175], ["In", 0.5, 0.75, 0.175], ["In", 0.75, 0.5, 0.175], ["As", 0.125, 0.125, 0.1312], ["As", 0.375, 0.375, 0.1312], ["As", 0.125, 0.625, 0.1312], ["As", 0.375, 0.875, 0.1312], ["As", 0.625, 0.125, 0.1312], ["As", 0.875, 0.375, 0.1312], ["As", 0.625, 0.625, 0.1312], ["As", 0.875, 0.875, 0.1312], ["In", 0.0075, 0.9956, 0.0861], ["In", 0.2441, 0.2522, 0.0859], ["In", 0.0038, 0.4986, 0.0871], ["In", 0.2546, 0.7424, 0.0852], ["In", 0.497, 0.0037, 0.0859], ["In", 0.754, 0.2426, 0.0882], ["In", 0.4965, 0.5064, 0.0863], ["In", 0.7469, 0.7518, 0.0868], ["As", 0.1187, 0.3773, 0.0394], ["As", 0.3529, 0.1103, 0.0419], ["As", 0.1172, 0.8566, 0.041], ["As", 0.3917, 0.6397, 0.0352], ["As", 0.6107, 0.3562, 0.0483], ["As", 0.8889, 0.1306, 0.0417], ["As", 0.6375, 0.8901, 0.0405], ["As", 0.8681, 0.6182, 0.0434], ["In", 0.984, 0.2592, 0.9899], ["In", 0.2585, 0.9521, 0.9944], ["In", 0.9673, 0.7491, 0.996], ["In", 0.2822, 0.4772, 0.0019], ["In", 0.4645, 0.2577, 0.0035], ["In", 0.7816, 0.9994, 0.9962], ["In", 0.5028, 0.813, 0.9895], ["In", 0.7604, 0.4594, 0.01], ["O", 0.9286, 0.637, 0.7507], ["O", 0.608, 0.1605, 0.4625], ["Mg", 0.8153, 0.5616, 0.8629], ["Mg", 0.9641, 0.7986, 0.7579], ["Sc", 0.5231, 0.5017, 0.5802], ["Mg", 0.3845, 0.5953, 0.886], ["O", 0.1478, 0.9763, 0.9481], ["O", 0.9308, 0.1123, 0.7143], ["O", 0.6149, 0.6941, 0.778], ["Sc", 0.5396, 0.7864, 0.5842], ["O", 0.0082, 0.5169, 0.4947], ["O", 0.0441, 0.7415, 0.9439], ["Sc", 0.5272, 0.4896, 0.7119], ["N", 0.6249, 0.9562, 0.5984], ["Sc", 0.4794, 0.2957, 0.5121], ["Mg", 0.5489, 0.8159, 0.4971], ["Mg", 0.0167, 0.897, 0.9363], ["O", 0.4181, 0.0078, 0.6768], ["O", 0.7753, 0.0097, 0.5169], ["Sc", 0.1386, 0.6373, 0.6521], ["O", 0.6775, 0.4681, 0.7389], ["Mg", 0.1364, 0.3764, 0.7904], ["O", 0.3105, 0.7617, 0.7947], ["Mg", 0.9112, 0.6245, 0.5207], ["Mg", 0.1578, 0.4983, 0.8617], ["O", 0.7776, 0.5417, 0.5258], ["O", 0.0909, 0.0212, 0.63], ["Mg", 0.9036, 0.4028, 0.6606], ["N", 0.0602, 0.2278, 0.9365], ["Mg", 0.6546, 0.167, 0.9216], ["Mg", 0.0256, 0.7661, 0.58], ["Mg", 0.2583, 0.3893, 0.6782], ["O", 0.0785, 0.8183, 0.804], ["Mg", 0.6507, 0.8613, 0.7801], ["Mg", 0.1505, 0.1759, 0.6462], ["O", 0.3524, 0.8411, 0.7265], ["O", 0.999, 0.5513, 0.6635], ["O", 0.7288, 0.0191, 0.8012], ["O", 0.0046, 0.7723, 0.6432], ["O", 0.0264, 0.7476, 0.5201], ["O", 0.7498, 0.7587, 0.6584], ["O", 0.9771, 0.1505, 0.5539], ["Mg", 0.9558, 0.0334, 0.5924], ["O", 0.6947, 0.2021, 0.5466], ["O", 0.3888, 0.3591, 0.5594], ["Mg", 0.7429, 0.9463, 0.6411], ["Mg", 0.4082, 0.8282, 0.8319], ["O", 0.7949, 0.5201, 0.8087], ["Mg", 0.5101, 0.6013, 0.8079], ["O", 0.9261, 0.3968, 0.568], ["Mg", 0.2382, 0.191, 0.7609], ["Mg", 0.6655, 0.1563, 0.683], ["Mg", 0.8081, 0.2939, 0.8556], ["Mg", 0.6109, 0.986, 0.8463], ["Mg", 0.4608, 0.9676, 0.7305], ["Mg", 0.7923, 0.5155, 0.5812], ["O", 0.479, 0.4853, 0.9098], ["N", 0.4986, 0.9438, 0.8027], ["O", 0.8239, 0.0751, 0.6208], ["O", 0.2222, 0.7886, 0.655], ["Mg", 0.1378, 0.6295, 0.4976], ["Sc", 0.1584, 0.8697, 0.5147], ["Sc", 0.8803, 0.6599, 0.6416], ["Mg", 0.6554, 0.638, 0.5253], ["O", 0.1233, 0.3397, 0.8581], ["O", 0.1549, 0.0865, 0.8619], ["Mg", 0.0135, 0.5159, 0.7221], ["O", 0.3631, 0.0382, 0.5905], ["O", 0.0793, 0.8949, 0.7237], ["Mg", 0.4266, 0.3404, 0.9246], ["O", 0.0141, 0.2678, 0.6455], ["O", 0.0964, 0.5271, 0.8078], ["Sc", 0.0155, 0.7814, 0.8579], ["Mg", 0.7691, 0.4074, 0.9285], ["Mg", 0.3857, 0.397, 0.8285], ["Sc", 0.472, 0.7273, 0.7394], ["Sc", 0.3997, 0.9952, 0.534], ["Mg", 0.674, 0.1626, 0.7862], ["Mg", 0.6439, 0.6152, 0.6479], ["O", 0.6801, 0.5876, 0.8888], ["Mg", 0.5962, 0.4581, 0.8745], ["Sc", 0.0638, 0.0602, 0.7409], ["Mg", 0.6223, 0.0897, 0.5124], ["Mg", 0.7533, 0.6107, 0.763], ["N", 0.4235, 0.3579, 0.7126], ["O", 0.5467, 0.742, 0.9361], ["N", 0.1615, 0.4255, 0.727], ["O", 0.2557, 0.7573, 0.4908], ["O", 0.3062, 0.535, 0.8407], ["Sc", 0.4052, 0.07, 0.8026], ["Mg", 0.8914, 0.1672, 0.6619], ["Sc", 0.7455, 0.9124, 0.5598], ["Mg", 0.2374, 0.2296, 0.8703], ["Mg", 0.9468, 0.5778, 0.8025], ["O", 0.9101, 0.8902, 0.5694], ["Mg", 0.0302, 0.5129, 0.583], ["O", 0.2408, 0.0149, 0.5234], ["Mg", 0.452, 0.0727, 0.9295], ["Mg", 0.2192, 0.2248, 0.9562], ["Mg", 0.3934, 0.8041, 0.9184], ["O", 0.7766, 0.2844, 0.6677], ["O", 0.9121, 0.6734, 0.846], ["Mg", 0.0997, 0.9901, 0.8199], ["Mg", 0.6717, 0.3706, 0.6331], ["O", 0.5229, 0.2113, 0.9495], ["O", 0.8388, 0.2923, 0.4922], ["N", 0.9602, 0.9378, 0.8816], ["Mg", 0.3378, 0.1402, 0.6903], ["O", 0.1378, 0.6226, 0.4421], ["Mg", 0.7684, 0.3352, 0.7233], ["O", 0.5084, 0.6537, 0.6885], ["O", 0.428, 0.8278, 0.624], ["N", 0.533, 0.4698, 0.645], ["O", 0.9135, 0.633, 0.5842], ["O", 0.1361, 0.6359, 0.5962], ["O", 0.699, 0.8768, 0.8726], ["N", 0.3992, 0.9269, 0.9605], ["O", 0.6613, 0.4146, 0.5782], ["Mg", 0.3702, 0.6572, 0.5277], ["O", 0.7489, 0.0555, 0.9416], ["O", 0.6688, 0.3079, 0.8871], ["O", 0.1736, 0.1508, 0.7068], ["O", 0.728, 0.0037, 0.6928], ["O", 0.3898, 0.2932, 0.8706], ["Mg", 0.6728, 0.1359, 0.5969], ["O", 0.4659, 0.1472, 0.5338], ["Sc", 0.3399, 0.2094, 0.5892], ["O", 0.0422, 0.9842, 0.492], ["Mg", 0.8382, 0.1579, 0.5263], ["O", 0.9009, 0.1648, 0.8544], ["Mg", 0.7131, 0.8402, 0.7055], ["O", 0.9633, 0.0332, 0.7893], ["Sc", 0.2062, 0.6592, 0.8153], ["O", 0.5062, 0.5676, 0.5233], ["O", 0.1498, 0.4053, 0.5754], ["O", 0.5745, 0.8572, 0.7293], ["Mg", 0.2279, 0.8679, 0.7615], ["O", 0.5163, 0.9686, 0.4899], ["O", 0.1161, 0.4965, 0.9163], ["Mg", 0.4132, 0.5928, 0.6463], ["O", 0.5465, 0.4438, 0.8222], ["Mg", 0.319, 0.4404, 0.7491], ["O", 0.1831, 0.1758, 0.5783], ["O", 0.5244, 0.193, 0.8049], ["Mg", 0.5798, 0.5849, 0.9375], ["Mg", 0.7269, 0.367, 0.5291], ["Mg", 0.5333, 0.2311, 0.8587], ["Mg", 0.8235, 0.0102, 0.7422], ["Mg", 0.8016, 0.925, 0.9123], ["O", 0.4309, 0.8155, 0.5407], ["O", 0.0732, 0.2311, 0.7718], ["Mg", 0.3598, 0.8562, 0.6725], ["Sc", 0.0268, 0.3702, 0.9052], ["Sc", 0.2378, 0.0012, 0.9016], ["O", 0.3928, 0.1185, 0.7462], ["N", 0.333, 0.3395, 0.9733], ["Mg", 0.1112, 0.1273, 0.5214], ["O", 0.3451, 0.905, 0.8764], ["O", 0.582, 0.2103, 0.6374], ["O", 0.7842, 0.5157, 0.64], ["Mg", 0.1577, 0.6505, 0.9232], ["O", 0.6587, 0.7943, 0.5385], ["O", 0.2502, 0.5469, 0.5268], ["O", 0.8731, 0.4174, 0.8854], ["O", 0.482, 0.699, 0.8552], ["O", 0.6475, 0.217, 0.7344], ["O", 0.9204, 0.3847, 0.7173], ["Mg", 0.2047, 0.0115, 0.5855], ["N", 0.3099, 0.2479, 0.6451], ["Mg", 0.2546, 0.5253, 0.5889], ["O", 0.3468, 0.331, 0.4822], ["Mg", 0.9183, 0.893, 0.5102], ["O", 0.6169, 0.6402, 0.5924], ["Mg", 0.6212, 0.7398, 0.8823], ["O", 0.382, 0.6268, 0.5896], ["O", 0.3119, 0.6724, 0.9268], ["O", 0.4303, 0.5641, 0.7573], ["O", 0.2648, 0.5309, 0.6495], ["O", 0.7815, 0.2788, 0.799], ["Mg", 0.4776, 0.99, 0.6256], ["O", 0.6758, 0.4898, 0.9619], ["O", 0.2141, 0.0269, 0.7812], ["O", 0.1467, 0.6838, 0.8669], ["O", 0.2948, 0.3219, 0.7902], ["O", 0.5565, 0.0914, 0.884], ["O", 0.1255, 0.2799, 0.4972], ["Mg", 0.8621, 0.0069, 0.8351], ["Mg", 0.054, 0.2924, 0.7176], ["O", 0.8609, 0.365, 0.9724], ["Mg", 0.9721, 0.3669, 0.5111], ["O", 0.1709, 0.8562, 0.5728], ["Sc", 0.0937, 0.8874, 0.6648], ["Mg", 0.2892, 0.7702, 0.5988], ["Mg", 0.4639, 0.316, 0.6561], ["O", 0.8774, 0.8803, 0.9671], ["N", 0.6226, 0.6876, 0.4684], ["O", 0.6086, 0.3788, 0.489], ["O", 0.81, 0.8498, 0.7505], ["O", 0.3048, 0.14, 0.9189], ["Mg", 0.937, 0.1977, 0.7994], ["O", 0.871, 0.85, 0.4588], ["Mg", 0.4908, 0.2489, 0.7497], ["Mg", 0.04, 0.2798, 0.5857], ["Sc", 0.2418, 0.3864, 0.5265], ["Mg", 0.6864, 0.4146, 0.7933], ["Mg", 0.01, 0.1108, 0.8917]]}, "definitions": "The barrier for holes is the channel's valence edge less the insulator's, and that for electrons is the insulator's conduction edge less the channel's. By our own rule, the glass's valence edge passes over one filled level for every 20 anions, which in oxides usually puts it 0.2 to 0.7 eV under the highest, and with nitrogen can put it further. Its conduction edge passes over up to as many empty levels that are spread over fewer than ten atoms.", "run_times": ["r²SCAN and HSE06 on the channel's crystal in our DFT code (8 atoms): 52 s on 16 vCPUs (AMD EPYC).", "melt, quench and vibrations of the glass with PET-MAD, 6 runs (123 atoms): 1,158 to 2,441 s each on 4 vCPUs (AMD EPYC, Intel Xeon).", "r²SCAN relaxation of the glass in our DFT code, 6 runs (123 atoms): 142 to 513 s each on 16 vCPUs (Intel Xeon).", "levels of the glass in our DFT code, once with HSE06 and twice with dielectric-dependent PBE0, 6 runs (123 atoms): 346 to 583 s each on 16 vCPUs (AMD EPYC).", "melt and quench of the insulator on the channel with PET-MAD, 10 runs (294 atoms): 1,305 to 1,691 s each on 16 vCPUs (AMD EPYC).", "r²SCAN relaxation of the stack in our DFT code, 10 runs (294 atoms): 395 to 929 s each on 16 vCPUs (AMD EPYC, Intel Xeon)."]}